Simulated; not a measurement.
{"formula": "AgIn2SbTe2", "space_group": "I-4m2", "property": "Mössbauer parameters", "of": {"nucleus": "121Sb"}, "method": {"name": "r²SCAN+rVV10", "program": "dft", "known_error": "In our tests its isomer shifts missed 16 measured ones by 0.5 mm/s on average, and its quadrupole couplings missed 83 measured ones of various elements, three of them Sb's, by 10% in the median."}, "notes": ["The parameters are for atoms at rest. The coupling is eQVzz, for a tabulated quadrupole moment Q of −543 mb (Stone, IAEA, INDC(NDS)-0833, 2021).", "The isomer shift is against InSb, from the density at the nucleus by a straight line that is fitted to measured shifts. In our tests that line put InSb itself at +0.47 mm/s, and not at zero. How well it ranks similar crystals hasn't been tested.", "Spin–orbit coupling is left out, which can move the gradients at and beside In, Sb and Te. In our tests it moved some heavy elements' by next to nothing, and Bi's in Bi₂Se₃ by over half.", "The remaining notes are on the crystal's structure and ground state.", "r²SCAN+rVV10 puts Cu's and Ag's filled d levels too high, so such a compound's gap is typically 0.6 to 1.1 eV too narrow, and can close.", "With spin–orbit coupling a gap in r²SCAN+rVV10 is usually too narrow, so it needn't be nearer the real one than the gap without."], "values": {"sites": {"Sb": {"isomer_shift_mm_per_s": 0.44, "quadrupole_coupling_mm_per_s": -0.45, "Vzz_1e21_V_per_m2": 1.03, "asymmetry": 0, "Vzz_axis": "along c"}}}, "structure": {"cell": {"a": 4.563, "c": 19.538}, "sites": [["Ag", "2a", 0, 0, 0], ["In", "4e", 0, 0, 0.3338], ["Sb", "2c", 0, 0.5, 0.25], ["Te", "4f", 0, 0.5, 0.5804]], "relaxed_in": "r²SCAN+rVV10", "starting_structure": "a calculated one, made by putting other elements into a structure from the Materials Project or the Crystallography Open Database and relaxing it with the learned potential PET-OMat"}, "ground_state": {"method": "r²SCAN+rVV10", "program": "dft", "energy_above_hull_meV_per_atom": 17, "magnetic_order": "none"}, "notes_on_the_results": {"notes": ["By Löwdin's projections, Sb's valence shell holds 1.47 s and 3.54 p electrons, of which the p orbital along the axis of Vzz holds 1.17 electrons, and the two across it 1.19 each on average. These counts move charge from anions to cations, so they compare only between sites with like neighbours, and to about 0.03 electron. So small an imbalance says little about the gradient. In a few test crystals an s electron was worth about −19 mm/s of shift, and a p electron +1."]}, "run_times": {"this_property": ["r²SCAN+rVV10 single point with electric field gradients (6 atoms, 243 k-points): 9 s on 4 vCPUs (AMD EPYC).", "r²SCAN+rVV10 single point (6 atoms, 243 k-points): 11 s on 4 vCPUs (AMD EPYC).", "Together these used 80 vCPU-seconds."]}}